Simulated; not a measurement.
{"formula": "Mg3CdTe4", "space_group": "P-43m", "property": "a dopant's or impurity's charge states, levels and formation energy", "of": {"defect": "Zr on Mg's site"}, "series": ["Guests on Mg's site in Mg3CdTe4 (P-43m)", "Zr on Mg's site in different crystals"], "results": {"r²SCAN+rVV10": {"method": {"name": "r²SCAN+rVV10 supercell at one k-point, searched from several starting structures in PBEsol, corrected for its size, and set against HSE06's band edges, with the energies of the states that are stable or nearly so from a larger supercell of 96 atoms", "program": "VASP 6.6.1 for the supercells and the alignment of the band edges, and our DFT code for the host's permittivities, gap in HSE06 and competing phases, with our own scripts for the search, the relaxations and the size correction", "known_error": "As it's run here, against 33 measured levels of 4d and 5d metals on a site (21 in Si or Ge), this method was 0.18 eV off on average, or 14% of the gap (35% at worst), and mostly too high, where guessing mid-gap is 26% off. Any that it didn't find in the gap (5) count as at its edge. That passed our mark. The tests of the method as it's run here weren't blind: the calculation, and our rules for which values count, were refined after results on those cases had been seen, though nothing was fitted to them. Formation energies were checked only for 8 interstitial 3d metals in Si, and were 0.43 eV (16%) from measured ones on average, and mostly too low.", "formation_energies": "They are VASP's, all lowered by 0.02 eV, which is our DFT code's difference from it on single points at a charge of +1, each with its own elements. That is because VASP's PAW files here are lighter."}, "values": {"host_band_gap_in_HSE06_eV": 2.75, "stable_charges": [2, 1, 0], "transition_levels": [{"charges": "+2/+1", "above_valence_band_eV": 1.18, "below_conduction_band_eV": 1.58}, {"charges": "+1/0", "above_valence_band_eV": 1.96, "below_conduction_band_eV": 0.8}], "formation_energy_with_fermi_level_at_valence_band_top_eV": {"+2": -0.96, "+1": 0.22, "0": 2.17, "-1": 4.98, "-2": 8.1}, "formation_energy_with_fermi_level_in_mid_gap_eV": 1.59, "growth_for_these_energies": {"favours_the_defect": "most", "chemical_potentials_from_elements_at_0_K_eV": {"Zr": -1.17, "Mg": -1.02}, "in_equilibrium_with": ["elemental Cd", "solid CdTe from the Materials Project", "solid MgTe from the Materials Project", "solid Zr₅Te₈ (structure by analogy)"]}, "unpaired_electrons": {"+2": 0, "+1": 1, "0": 2}}, "bader_charges": {"method": "Bader's partition of r²SCAN+rVV10's density in our DFT code, on VASP's structures and spins, in units of e. They are usually much smaller than formal charges.", "by_the_cell's_charge": {"+2": {"guest": 1.82, "atom_that_it_replaces": 1.6, "nearest_neighbours": [{"element": "Te", "count": 4, "mean_charge": -1.13, "in_the_perfect_crystal": -1.36}]}, "+1": {"guest": 1.6, "atom_that_it_replaces": 1.6, "nearest_neighbours": [{"element": "Te", "count": 4, "mean_charge": -1.2, "in_the_perfect_crystal": -1.36}]}, "0": {"guest": 1.29, "atom_that_it_replaces": 1.6, "nearest_neighbours": [{"element": "Te", "count": 4, "mean_charge": -1.26, "in_the_perfect_crystal": -1.36}]}}}, "second_code": {"method": "Our DFT code repeated the stable states in r²SCAN+rVV10 as single points on VASP's structures and spins, with its own PAW files and its own energies of the elements. It then searched each for a lower electronic state, with the spin free and the atoms held. The structures, the band edges, any change in a larger supercell and any hydrogen-like estimate are taken from the first calculation, so those aren't checked.", "levels_above_valence_band": {"(+2/+1)": {"VASP_eV": 1.18, "dft_eV": 1.18, "difference_as_percent_of_the_gap": 0.3}, "(+1/0)": {"VASP_eV": 1.96, "dft_eV": 1.97, "difference_as_percent_of_the_gap": 0.3}}, "formation_energy_from_the_elements_in_mid_gap": {"VASP_eV": 1.47, "dft_eV": 1.45, "difference_as_percent": -1.4}, "search_by_charge": {"+2": "It found no state more than 0.05 eV lower.", "+1": "It found no state more than 0.05 eV lower.", "0": "It found no state more than 0.05 eV lower."}}, "g0w0": {"method": "Our DFT code ran G₀W₀ from r²SCAN, without spin–orbit coupling, on the host's own cell, with a k-mesh of 3×3×3, and on the defect's closed shells, with the supercell's 48 sites and one k-point. A closed shell's quasiparticle gives the level with the atoms held, and our own code corrects that for the cell's size, taking its charge as a point. VASP's energy of the relaxation that follows is added where an electron leaves, and subtracted where one arrives. A level that takes several electrons at once is the mean of its steps. These levels weren't converged in the cell's size or checked against measurements, and a d or f level can depend strongly on the functional from which G₀W₀ starts.", "host's_gap_eV": 3.29, "levels": {"(+2/+1)": {"r²SCAN+rVV10's_level_as_percent_of_HSE06's_gap": 43, "G₀W₀'s_level_above_its_valence_band_eV": 1.54, "as_percent_of_its_gap": 47, "steps": [{"from_charge": 2, "to_charge": 1, "G₀W₀'s_level_with_the_atoms_held_eV": 1.73, "r²SCAN+rVV10's_relaxation_energy_eV": 0.2, "change_in_a_larger_supercell_eV": 0.02}]}}}}, "HSE06": {"method": {"name": "HSE06 supercell at one k-point, with the atoms relaxed from where r²SCAN+rVV10 left them after a search in PBEsol, and corrected for its size, with r²SCAN+rVV10's changes of energy in a larger supercell of 96 atoms", "program": "Our DFT code, after the semilocal runs in VASP 6.6.1, with our own scripts for the search, the relaxations and the size correction", "known_error": "As it's run here, against 33 measured levels of 4d and 5d metals on a site (21 in Si or Ge), this method was 0.12 eV off on average, or 10% of the gap (32% at worst), and mostly too high, where guessing mid-gap is 26% off. Any that it didn't find in the gap (6) count as at its edge. That passed our mark. The tests of the method as it's run here weren't blind: the calculation, and our rules for which values count, were refined after results on those cases had been seen, though nothing was fitted to them."}, "values": {"host_band_gap_eV": 2.75, "stable_charges": [2, 1, 0], "transition_levels": [{"charges": "+2/+1", "above_valence_band_eV": 1.05, "below_conduction_band_eV": 1.7}, {"charges": "+1/0", "above_valence_band_eV": 1.94, "below_conduction_band_eV": 0.81}], "capture_of_a_carrier": {"charge_before": 2, "captures": "electron", "zero_phonon_line_eV": 1.7, "relaxation_energy_eV": 0.25, "mean_phonon_energy_meV": 22, "huang_rhys_factor": 11.4, "classical_barrier_to_nonradiative_capture_eV": 2.06, "emission_peak_if_radiative_eV": 1.45, "emission_width_at_300_K_eV": 0.28}}}, "DD-RSH-CAM": {"method": {"name": "DD-RSH-CAM supercell at one k-point, with the atoms relaxed from where r²SCAN+rVV10 left them after a search in PBEsol, and corrected for its size, with r²SCAN+rVV10's changes of energy in a larger supercell of 96 atoms", "program": "Our DFT code, after the semilocal runs in VASP 6.6.1, with our own scripts for the search, the relaxations and the size correction", "known_error": "As it's run here, against 31 measured levels of 4d and 5d metals on a site (21 in Si or Ge), this method was 0.17 eV off on average, or 13% of the gap (32% at worst), and mostly too high, where guessing mid-gap is 25% off. Any that it didn't find in the gap (6) count as at its edge. That passed our mark. It gave no value for 2 more. The tests of the method as it's run here weren't blind: the calculation, and our rules for which values count, were refined after results on those cases had been seen, though nothing was fitted to them."}, "values": {"host_band_gap_eV": 3.36, "stable_charges": [2, 1, 0], "transition_levels": [{"charges": "+2/+1", "above_valence_band_eV": 1.27, "below_conduction_band_eV": 2.09}, {"charges": "+1/0", "above_valence_band_eV": 2.19, "below_conduction_band_eV": 1.17}], "capture_of_a_carrier": {"charge_before": 2, "captures": "electron", "zero_phonon_line_eV": 2.09, "relaxation_energy_eV": 0.28, "mean_phonon_energy_meV": 23, "huang_rhys_factor": 12.3, "classical_barrier_to_nonradiative_capture_eV": 2.97, "emission_peak_if_radiative_eV": 1.81, "emission_width_at_300_K_eV": 0.29}}}}, "formation_energy_from_the_elements_in_mid_gap": {"about": "The guest comes from its element at 0 K, and any atom that it replaces returns to its own, so no compound limits their chemical potentials. The Fermi level is in the middle of HSE06's gap, and each method has its own lowest charge there. The elements have r²SCAN's structures and magnetic orders in each method, but for weak moments and moves worth under 0.05 eV, and any change that r²SCAN found in a larger supercell is added in each. Unless it's noted otherwise, the r²SCAN and rev-vdW-DF2 values are VASP's, shifted by our DFT code's difference from it on single points in r²SCAN. The HSE06 value comes from the same code and supercells as its levels, with no dispersion forces. The rev-vdW-DF2 value comes from single points in VASP on r²SCAN's structures and spins, at each charge within 0.5 eV of the lowest in r²SCAN. HSE06's and rev-vdW-DF2's formation energies haven't been checked against measurements. HSE06's value rests on elemental Zr, and a hybrid is poorly suited to a metal with partly filled d bands.", "r²SCAN+rVV10": {"program": "VASP, shifted towards our DFT code", "charge": 1, "energy_eV": 1.45}, "HSE06": {"program": "our DFT code", "charge": 1, "energy_eV": 1.38, "by_charge_with_fermi_level_at_valence_band_top_eV": {"+2": -1.05, "+1": 0.0, "0": 1.94}}, "rev-vdW-DF2": {"program": "VASP, shifted towards our DFT code", "charge": 1, "energy_eV": 1.69}, "agreement": {"on_the_sign": "they agree", "spread_eV": 0.31, "spread_as_percent_of_the_mean_size": 21}}, "explaining_quantities": {"about": "These are for the first supercell, and the charges that came out stable, except those whose energy is only an estimate. Each functional relaxes from the last one's structure, and stops once it's predicted to gain under 8 meV more (16 in r²SCAN, after its first step), so distances may be a few hundredths of an Å off its own minimum, or still the last one's. One k-point can split bonds that should be equal, by as much as 6% for a soft centre in a narrow gap, and so a splitting of that size doesn't show a real distortion. A guest's move off its site may be false too. Orbitals are Kohn–Sham ones at the supercell's one k-point, which misses the band edges, and count from that functional's own valence-band top with no correction for the cell's charge, so they aren't transition levels. The nearest atoms needn't all be bonded.", "host_band_edges_on_r²SCAN+rVV10's_structure_with_the_mean_potentials_aligned": {"r²SCAN+rVV10": {"valence_band_top_eV": 0.0, "conduction_band_bottom_eV": 2.4}, "HSE06": {"valence_band_top_eV": -0.29, "conduction_band_bottom_eV": 2.46}}, "host_static_permittivity_in_r²SCAN_principal_values": [7.9, 7.9, 7.9], "r²SCAN+rVV10": {"moments_and_shares": "within VASP's atomic spheres", "nearest_atoms_of_the_replaced_atom_Å": {"Te": [2.79, 2.78, 2.79, 2.79]}, "by_charge": {"+2": {"nearest_atoms_Å": {"Te": [2.79, 2.79, 2.79, 2.8]}, "guest_off_its_site_Å": 0.01, "largest_move_of_a_host_atom_Å": 0.18, "the_cell's_moment_μB": 0, "highest_filled_orbital": {"eV": -0.4, "percent_on_the_guest": 0}, "lowest_empty_orbital": {"eV": 1.45, "percent_on_the_guest": 79}}, "+1": {"nearest_atoms_Å": {"Te": [2.85, 2.85, 2.85, 2.85]}, "guest_off_its_site_Å": 0.01, "largest_move_of_a_host_atom_Å": 0.11, "the_cell's_moment_μB": 1, "moment_on_the_guest_μB": 0.66, "highest_filled_orbital": {"eV": 1.26, "percent_on_the_guest": 80}, "lowest_empty_orbital": {"eV": 1.81, "percent_on_the_guest": 86}}, "0": {"nearest_atoms_Å": {"Te": [2.9, 2.9, 2.9, 2.9]}, "guest_off_its_site_Å": 0.0, "largest_move_of_a_host_atom_Å": 0.12, "the_cell's_moment_μB": 2, "moment_on_the_guest_μB": 1.2, "highest_filled_orbital": {"eV": 1.91, "percent_on_the_guest": 87}, "lowest_empty_orbital": {"eV": 2.9, "percent_on_the_guest": 50}}}}, "HSE06": {"moments_and_shares": "Hirshfeld's and Voronoi's, in our DFT code", "nearest_atoms_of_the_replaced_atom_Å": {"Te": [2.79, 2.78, 2.79, 2.79]}, "by_charge": {"+2": {"nearest_atoms_Å": {"Te": [2.76, 2.76, 2.77, 2.77]}, "guest_off_its_site_Å": 0.01, "largest_move_of_a_host_atom_Å": 0.17, "the_cell's_moment_μB": 0, "highest_filled_orbital": {"eV": -0.42, "percent_on_the_guest": 0}, "lowest_empty_orbital": {"eV": 1.97, "percent_on_the_guest": 61}}, "+1": {"nearest_atoms_Å": {"Te": [2.83, 2.83, 2.83, 2.83]}, "guest_off_its_site_Å": 0.01, "largest_move_of_a_host_atom_Å": 0.11, "the_cell's_moment_μB": 1, "moment_on_the_guest_μB": 0.8, "highest_filled_orbital": {"eV": 1.09, "percent_on_the_guest": 63}, "lowest_empty_orbital": {"eV": 2.44, "percent_on_the_guest": 66}}, "0": {"nearest_atoms_Å": {"Te": [2.86, 2.86, 2.86, 2.86]}, "guest_off_its_site_Å": 0.0, "largest_move_of_a_host_atom_Å": 0.07, "the_cell's_moment_μB": 2, "moment_on_the_guest_μB": 1.49, "highest_filled_orbital": {"eV": 1.87, "percent_on_the_guest": 68}, "lowest_empty_orbital": {"eV": 3.39, "percent_on_the_guest": 27}}}}, "DD-RSH-CAM": {"moments_and_shares": "Hirshfeld's and Voronoi's, in our DFT code", "nearest_atoms_of_the_replaced_atom_Å": {"Te": [2.78, 2.78, 2.78, 2.78]}, "by_charge": {"+2": {"nearest_atoms_Å": {"Te": [2.76, 2.76, 2.76, 2.76]}, "guest_off_its_site_Å": 0.01, "largest_move_of_a_host_atom_Å": 0.17, "the_cell's_moment_μB": 0, "highest_filled_orbital": {"eV": -0.43, "percent_on_the_guest": 0}, "lowest_empty_orbital": {"eV": 2.56, "percent_on_the_guest": 60}}, "+1": {"nearest_atoms_Å": {"Te": [2.81, 2.81, 2.81, 2.81]}, "guest_off_its_site_Å": 0.01, "largest_move_of_a_host_atom_Å": 0.1, "the_cell's_moment_μB": 1, "moment_on_the_guest_μB": 0.8, "highest_filled_orbital": {"eV": 0.97, "percent_on_the_guest": 61}, "lowest_empty_orbital": {"eV": 3.06, "percent_on_the_guest": 64}}, "0": {"nearest_atoms_Å": {"Te": [2.87, 2.87, 2.87, 2.87]}, "guest_off_its_site_Å": 0.0, "largest_move_of_a_host_atom_Å": 0.09, "the_cell's_moment_μB": 2, "moment_on_the_guest_μB": 1.53, "highest_filled_orbital": {"eV": 1.74, "percent_on_the_guest": 66}, "lowest_empty_orbital": {"eV": 4.02, "percent_on_the_guest": 27}}}}}, "structure": {"host": {"relaxed_in": "r²SCAN+rVV10", "relaxed_by": "our DFT code", "cell": {"a": 6.458}, "sites": [["Mg", "3c", 0, 0.5, 0.5], ["Cd", "1a", 0, 0, 0], ["Te", "4e", 0.2529, 0.2529, 0.2529]], "starting_structure": "an ordered model of a disordered alloy, made by putting other elements into a structure from the Materials Project or the Crystallography Open Database and relaxing it with the learned potential PET-OMat"}, "defect_in_r²SCAN+rVV10": {"supercell_vectors_Å": [[6.458, -6.458, 6.458], [6.458, -6.458, -6.458], [6.458, 12.917, 0.0]], "the_16_nearest_atoms_from_the_guest_by_charge_Å": {"+2": [["Te", 1.62, 1.61, 1.6], ["Te", 1.6, -1.62, -1.61], ["Te", -1.61, -1.62, 1.61], ["Te", -1.61, 1.62, -1.62], ["Mg", 3.27, 0.07, -3.26], ["Mg", -3.27, -0.08, -3.26], ["Mg", 3.27, -3.28, 0.06], ["Mg", -3.28, 3.28, 0.05], ["Mg", -3.3, 0.04, 3.27], ["Mg", 3.3, -0.05, 3.27], ["Mg", 3.3, 3.27, -0.07], ["Mg", -3.3, -3.28, -0.06], ["Cd", -0.08, 3.32, 3.31], ["Cd", 0.13, 3.32, -3.31], ["Cd", -0.12, -3.33, -3.31], ["Cd", 0.08, -3.34, 3.31]], "+1": [["Te", 1.63, 1.64, 1.65], ["Te", -1.63, -1.65, 1.65], ["Te", 1.62, -1.66, -1.66], ["Te", -1.63, 1.65, -1.66], ["Mg", 3.25, 0.04, -3.25], ["Mg", -3.25, -0.05, -3.25], ["Mg", 3.25, -3.26, 0.03], ["Mg", -3.26, 3.25, 0.03], ["Mg", 3.27, 3.25, -0.03], ["Mg", -3.26, -3.26, -0.03], ["Mg", -3.27, 0.02, 3.26], ["Mg", 3.28, -0.03, 3.26], ["Cd", -0.04, 3.3, 3.29], ["Cd", 0.07, 3.29, -3.3], ["Cd", 0.05, -3.31, 3.29], ["Cd", -0.06, -3.31, -3.3]], "0": [["Te", 1.7, 1.66, 1.66], ["Te", -1.7, -1.66, 1.66], ["Te", -1.7, 1.66, -1.66], ["Te", 1.7, -1.66, -1.67], ["Mg", 3.25, -3.25, 0.02], ["Mg", -3.26, 3.25, 0.01], ["Mg", 3.25, 3.26, -0.01], ["Mg", 3.25, 0.01, -3.26], ["Mg", -3.26, -0.01, -3.26], ["Mg", -3.26, -3.26, -0.01], ["Cd", 0.0, 3.26, 3.26], ["Mg", 3.25, -0.01, 3.27], ["Mg", -3.26, 0.0, 3.27], ["Cd", 0.0, 3.26, -3.26], ["Cd", 0.0, -3.26, -3.26], ["Cd", -0.01, -3.27, 3.26]]}}}, "notes": {"on all the methods": ["Charges from +2 to −4 were calculated, in a supercell of 48 atoms whose images lie 11.2 Å apart. There, at one mean-value k-point, away from Γ, VASP relaxed 67 defect structures with PBEsol, and then, with r²SCAN+rVV10, the best at each charge that the defect held. A relaxation stops, often at its first step in the second functional, once it is predicted to gain under 4 meV more in the first or 8 meV in the second (16 after its first step), and that gain is counted. One that runs out of steps may have up to 50 meV left. The size correction (after Kumagai and Oba) uses a static permittivity of 7.9. Of the structures in PBEsol, 28 began from random distortions, at charges of +2, +1, 0, −1 and −2. Where PBEsol left other forms near the best there, the lowest few were relaxed in r²SCAN+rVV10 too. Last, five in PBEsol began from the best structure of a nearby charge. That stage found no clearly lower state that is counted.", "Only the nearest neighbours are listed, so longer bonds may be left out.", "Every value leaves out spin–orbit coupling, which in r²SCAN+rVV10 narrows the host's gap by 0.26 eV (11%).", "The host was relaxed with its symmetry kept. On a coarser k-mesh that both codes took, VASP's gap with the supercell's PAW files differs from our DFT code's in HSE06 by −0.081 eV (−3.0%), and in DD-RSH-CAM by −0.085 eV (−2.5%). The conduction-band bottom is set by our DFT code's gap, so depths below it from VASP's cells would change by as much against VASP's own.", "DD-RSH-CAM's share of exact exchange comes from the electronic permittivity in r²SCAN, and wasn't made self-consistent. Fitted to the screening in the random-phase approximation on r²SCAN's bands, its inverse range is 1.11 Å⁻¹.", "The search can still miss a lower structure. In 91 settled defects of a random sample, twelve further random starting structures at each charge that they held lowered the least energy at some Fermi level by over 0.1 eV in 11, in r²SCAN's first supercell. The median of those falls was 0.4 eV (17% of the gap), and the largest 1.9 eV. Counting unstable charges too, 27 of 424 states fell by over 0.1 eV. This record's values include no such further random structures.", "To scale any error here, 0.1 eV is 3.6% of this crystal's gap in HSE06. The tests and other runs of ours that the methods' notes cite mostly used earlier builds of the programs."], "on r²SCAN+rVV10": ["Aligned by the mean electrostatic potential, HSE06's valence-band top lies 0.29 eV below r²SCAN+rVV10's, and its conduction-band bottom 0.06 eV above r²SCAN+rVV10's, whose gap is 2.40 eV with the supercell's settings. Unless it is said below, a deep level stays put while those edges move, so its depth changes by that edge's shift.", "With r²SCAN+rVV10, VASP also relaxed the states that are stable or nearly so in a larger supercell, of 96 atoms whose images lie 15.8 Å apart, and corrected them likewise. That changed their energies by −0.05 eV at +2, −0.03 eV at +1, −0.02 eV at 0 and −0.04 eV at −1. The results include those changes, while the structures and the relaxation that follows a capture are the first cell's. Any other charge takes the change of the nearest one that was repeated. Counting from the valence-band top, the first cell alone gave (+2/+1) at 1.15 eV; (+1/0) at 1.95 eV.", "No negative state was found to be stable in the gap (though the crossing (0/−1) lies only 0.05 eV inside the conduction band).", "At a charge of +2, it has 4 Te at 2.79 Å, where Mg had 4 Te at 2.79 Å. At a charge of +1, with one unpaired electron and 87% of the atoms' spin on one Zr, it has 4 Te at 2.85 Å, where Mg had 4 Te at 2.79 Å. At a charge of 0, with two unpaired electrons and 89% of the atoms' spin on one Zr, it has 4 Te at 2.90 Å, where Mg had 4 Te at 2.79 Å.", "These energies put the crystal 1 meV per atom above its competing phases of other formulas, which is within the functional's error, so it is taken as level with them, which narrows the chemical potentials' range or fixes them.", "Of that relaxation, 0.08 eV is the correction for the cell's size, mostly for the ions' polarisation beyond it. The motion and its forces are only those within the cell. By the forces that set off that motion, the phonons' mean energy is 23 meV, and so the Huang–Rhys factor is 8.9. That makes the band 0.16 eV wide at half its height in the cold, and 0.25 eV at 300 K. The two states' parabolas cross 2.3 eV up, which is the classical barrier to capture without light. Any error in HSE06's gap passes into these energies. Stiff modes rule the phonons' mean energy, so the Huang–Rhys factor is a lower bound. This isn't the light of a transition within Zr's own d or f shells, which wasn't calculated. In our tests of an earlier version of this method in GaN, emission peaks were 0.15 to 0.9 eV too low, or 4 to 26% of its gap.", "Where Zr has a partly filled d or f shell, its levels are less sure, since r²SCAN misplaces such a shell.", "With the Fermi level at the valence-band top, the formation energy is 11.62 eV at a charge of −3 and 15.36 eV at −4. By these runs those charges are never stable, and in a larger cell the defect may not keep them.", "With the Fermi level less than 0.48 eV above the valence-band top its energy is below zero, so it would form until it had pushed the Fermi level back.", "HSE06 often makes so wide a gap too narrow, by a few tenths of an eV or, in the widest, by over 2 eV, so levels may lie further from one edge or both than is given, and one just inside the true gap may be missed. The edges' error also passes into the formation energies of charged states, and of those with a shallow or localised carrier.", "The chemical potentials rest on energies at 0 K in r²SCAN+rVV10, by our DFT code, of the elements, the host and any competing phases, each relaxed within its symmetry and searched for lower magnetic states in small cells. Those phases were picked from lists of known and predicted crystals by earlier calculations and learned potentials' estimates, so one may have been missed. Unmeasured cells that seem to be only the host with a little of the guest weren't counted.", "The potentials depend on a compound of which our lists have no measured structure. If it isn't really so stable, the defect would usually cost less."], "on HSE06": ["Our DFT code then relaxed the perfect cell and eight of the defect's structures in HSE06, on the same lattice but without dispersion forces. The perfect cell's atoms hardly moved. The valence-band top and the gap of 2.75 eV are HSE06's by our DFT code for the crystal's own cell, whose atoms were relaxed likewise, but on a k-mesh and with its symmetry kept. That hardly changed the gap.", "At each structure's end our DFT code searched for a lower electronic state, with the net spin free. The atoms were held in that search, so it can miss a state that is lower only once they have moved. For the states that count it found none more than 0.03 eV lower.", "With r²SCAN+rVV10, VASP also relaxed the states that are stable or nearly so in a larger supercell, of 96 atoms whose images lie 15.8 Å apart, and corrected them likewise. That changed their energies by −0.05 eV at +2, −0.03 eV at +1, −0.02 eV at 0 and −0.04 eV at −1. HSE06 wasn't run in that cell, and its energies at those charges are given the same changes. Any other charge takes the change of the nearest one that was repeated.", "As the Fermi level rises through the gap, the defect's charge goes from +2 to +1, then 0. (+2/+1) lies 1.05 eV above the valence-band top and 1.70 eV below the conduction-band bottom. (+1/0) lies 1.94 eV above the valence-band top and 0.81 eV below the conduction-band bottom. No negative state was found to be stable in the gap (though the crossing (0/−1) lies only 0.12 eV inside the conduction band).", "Counting from the valence-band top, the study from r²SCAN+rVV10's energies, in the same gap, has (+2/+1) at 1.18 eV; (+1/0) at 1.96 eV.", "At a charge of +2, it has 4 Te at 2.76 Å, where Mg had 4 Te at 2.79 Å. At a charge of +1, with one unpaired electron and 80% of the atoms' spin on one Zr, it has 4 Te at 2.83 Å, where Mg had 4 Te at 2.79 Å. At a charge of 0, with two unpaired electrons and 75% of the atoms' spin on one Zr, it has 4 Te at 2.86 Å, where Mg had 4 Te at 2.79 Å.", "The defect's own relaxation in HSE06 gained 0.02 eV at +2, 0.01 eV at +1, 0.01 eV at 0, 0.02 eV at −1, 0.01 eV at −2, 0.02 eV at −3 and 0.02 eV at −4.", "At a charge of +2 the defect can capture an electron from the conduction-band bottom, which frees 1.70 eV. The atoms then move, by 2.4 amu^½ Å in mass-weighted distance, and give 0.25 eV to phonons, so the emission peaks at 1.45 eV. Of that relaxation, 0.08 eV is the correction for the cell's size, mostly for the ions' polarisation beyond it. The motion and its forces are only those within the cell. By the forces that set off that motion, the phonons' mean energy is 22 meV, and so the Huang–Rhys factor is 11. That makes the band 0.18 eV wide at half its height in the cold, and 0.28 eV at 300 K. The two states' parabolas cross 2.1 eV up, which is the classical barrier to capture without light. Any error in HSE06's gap passes into these energies. Stiff modes rule the phonons' mean energy, so the Huang–Rhys factor is a lower bound. This isn't the light of a transition within Zr's own d or f shells, which wasn't calculated. This hybrid's light, as it's calculated here, wasn't checked against measurement.", "Where Zr has a partly filled d or f shell, its levels are less sure, since its starting structures and spins come from semilocal functionals, and a hybrid too can misplace such a shell.", "HSE06 often makes so wide a gap too narrow, by a few tenths of an eV or, in the widest, by over 2 eV, so levels may lie further from one edge or both than is given, and one just inside the true gap may be missed."], "on DD-RSH-CAM": ["Our DFT code then relaxed the perfect cell and nine of the defect's structures in DD-RSH-CAM, on the same lattice but without dispersion forces. The perfect cell's atoms moved by up to 0.01 Å, which gained 0.00 eV, and the defect's structures were given the same moves beforehand. The valence-band top and the gap of 3.36 eV are DD-RSH-CAM's by our DFT code for the crystal's own cell, whose atoms were relaxed likewise, but on a k-mesh and with its symmetry kept. That narrowed the gap by 0.01 eV. DD-RSH-CAM's share of exact exchange falls from 100% at short range to 18% at long range, which is the inverse of the crystal's electronic permittivity, and is half way between at 0.4 Å.", "At each structure's end our DFT code searched for a lower electronic state, with the net spin free. The atoms were held in that search, so it can miss a state that is lower only once they have moved. For the states that count it found none more than 0.03 eV lower.", "With r²SCAN+rVV10, VASP also relaxed the states that are stable or nearly so in a larger supercell, of 96 atoms whose images lie 15.8 Å apart, and corrected them likewise. That changed their energies by −0.05 eV at +2, −0.03 eV at +1, −0.02 eV at 0 and −0.04 eV at −1. DD-RSH-CAM wasn't run in that cell, and its energies at those charges are given the same changes. Any other charge takes the change of the nearest one that was repeated.", "As the Fermi level rises through the gap, the defect's charge goes from +2 to +1, then 0. (+2/+1) lies 1.27 eV above the valence-band top and 2.09 eV below the conduction-band bottom. (+1/0) lies 2.19 eV above the valence-band top and 1.17 eV below the conduction-band bottom. No negative state was found to be stable in the gap (though the crossing (0/−1) lies only 0.03 eV inside the conduction band).", "Counting from the valence-band top, the study from r²SCAN+rVV10's energies, in HSE06's gap of 2.8 eV, has (+2/+1) at 1.18 eV; (+1/0) at 1.96 eV.", "At a charge of +2, it has 4 Te at 2.76 Å, where Mg had 4 Te at 2.78 Å. At a charge of +1, with one unpaired electron and 80% of the atoms' spin on one Zr, it has 4 Te at 2.81 Å, where Mg had 4 Te at 2.78 Å. At a charge of 0, with two unpaired electrons and 77% of the atoms' spin on one Zr, it has 4 Te at 2.87 Å, where Mg had 4 Te at 2.78 Å.", "The defect's own relaxation in DD-RSH-CAM gained 0.02 eV at +2, 0.01 eV at +1, 0.01 eV at 0, 0.02 eV at −1, 0.02 eV at −2, 0.03 eV at −3 and 0.03 eV at −4.", "At a charge of +2 the defect can capture an electron from the conduction-band bottom, which frees 2.09 eV. The atoms then move, by 2.2 amu^½ Å in mass-weighted distance, and give 0.28 eV to phonons, so the emission peaks at 1.81 eV. Of that relaxation, 0.08 eV is the correction for the cell's size, mostly for the ions' polarisation beyond it. The motion and its forces are only those within the cell. By the forces that set off that motion, the phonons' mean energy is 23 meV, and so the Huang–Rhys factor is 12. That makes the band 0.19 eV wide at half its height in the cold, and 0.29 eV at 300 K. The two states' parabolas cross 3.0 eV up, which is the classical barrier to capture without light. Any error in DD-RSH-CAM's gap passes into these energies. Stiff modes rule the phonons' mean energy, so the Huang–Rhys factor is a lower bound. This isn't the light of a transition within Zr's own d or f shells, which wasn't calculated. This hybrid's light, as it's calculated here, wasn't checked against measurement.", "Where Zr has a partly filled d or f shell, its levels are less sure, since its starting structures and spins come from semilocal functionals, and a hybrid too can misplace such a shell."]}, "run_times": ["HSE06 single point, with a search for lower states, in our DFT code, 2 runs (48 atoms): 160 to 1,390 s each on 8 vCPUs (AMD EPYC, Intel Xeon).", "HSE06 relaxation, with a search for lower states, in our DFT code, 9 runs (48 atoms): 78 to 2,081 s each on 8 vCPUs (AMD EPYC, Intel Xeon).", "HSE06 band edges of the host in our DFT code (8 atoms): 6 s on 16 vCPUs (AMD EPYC).", "HSE06 relaxation of the host's own cell in our DFT code (8 atoms): 12 s on 8 vCPUs (Intel Xeon).", "HSE06 band edges of the host in our DFT code (8 atoms): 13 s on 8 vCPUs (Intel Xeon).", "DD-RSH-CAM single point, with a search for lower states, in our DFT code, 2 runs (48 atoms): 216 to 2,276 s each on 8 vCPUs (AMD EPYC, Intel Xeon).", "DD-RSH-CAM relaxation, with a search for lower states, in our DFT code, 10 runs (48 atoms): 153 to 3,448 s each on 8 vCPUs (AMD EPYC, Intel Xeon).", "DD-RSH-CAM band edges of the host in our DFT code (8 atoms): 9 s on 16 vCPUs (AMD EPYC).", "DD-RSH-CAM relaxation of the host's own cell in our DFT code (8 atoms): 51 s on 8 vCPUs (Intel Xeon).", "DD-RSH-CAM band edges of the host in our DFT code (8 atoms): 52 s on 8 vCPUs (Intel Xeon).", "HSE06 single point of a reference in our DFT code, 2 runs (2 atoms): 17 to 18 s each on 8 vCPUs (AMD EPYC).", "r²SCAN+rVV10 single point, with a search for lower states, in our DFT code, 4 runs (48 atoms): 113 to 225 s each on 8 vCPUs (Intel Xeon).", "r²SCAN+rVV10 single point of a reference in our DFT code, 2 runs (2 atoms): 4 to 17 s each on 8 vCPUs (AMD EPYC, Intel Xeon).", "G₀W₀ of the host in our DFT code (8 atoms): 9 s on 16 vCPUs (AMD EPYC).", "G₀W₀ of a doped supercell in our DFT code (48 atoms): 60 s on 16 vCPUs (AMD EPYC)."]}